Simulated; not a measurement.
{"material": "amorphous Ga₁₀Te₅₅S₃₅", "family": "selector and phase-change alloys", "design": {"base": "Te", "second": "S", "second_percent": 35, "third": "Ga", "third_percent": 10, "fourth": null, "fourth_percent": 0}, "nominal_atomic_percent": {"Ga": 10.0, "S": 35.0, "Te": 55.0}, "method": "A learned potential (a NEP) made 4 melts of about 100 atoms at 1400 K. The DFT code then cooled them on r²SCAN+rVV10's own forces, from 1200 to 300 K at 14 K/ps under 0.3 GPa, at Γ, with large-core PAW datasets, a cutoff of 300 eV, a smearing of 0.15 eV, steps of 7 fs and a loose convergence of the electrons. It then relaxed the atoms and the volume at 0 K, with its usual datasets. The load was chosen to bring six trial glasses near their measured densities when a learned potential cooled them. So fast a quench leaves more disorder than a real glass has, and the composition may really crystallise or unmix. The DFT code calculated the cells in r²SCAN+rVV10 at Γ, without spin. A cell counts as relaxed if no force is over 0.15 eV/Å. A learned potential proposes how the ions follow a strain or a field, and directions in which it slides are pinned. That can leave one cell's modulus a fifth too high. The moduli are Voigt's averages, an upper bound. Neighbours are counted within 0.4 Å of the sum of their covalent radii but not across four-membered rings, and their means are over the atoms. The mean bond length averages each kind of bond's median. The formation energy is from the elements' crystals, in the same build and at the same cutoff but on their own k-meshes, with no correction. The electrons' responses are plain r²SCAN's. ε∞ and the Born charges are by perturbation theory, on a shifted 2×2×2 mesh. The spectrum is the DFT code's, of independent electrons on a 2×2×2 mesh, with the empty bands raised by HSE06's shift. Tauc's line is fitted where α is 100,000 to 400,000 per cm. The index is at 1550 nm, from that spectrum alone. The index leaves out the defects' absorption, below the Tauc gap or under 0.25 eV in r²SCAN. From that cut up to the foot of the range of Tauc's fit, or to 0.2 eV above the cut if that is higher, ε₂ is capped by a curve of Tauc's form, (1 − cut/E)², which is scaled to meet the spectrum there, so that ε₂ falls to zero with no step. That shape is a choice. The index's standard error holds the cut and the cap still. A nearly gapless cell's index can be a fifth from the others'. The gap between a cell's HSE06 levels is left out where its gap at Γ in r²SCAN+rVV10 is under 0.25 eV, as such a cell may have a lower state with spin.", "check_against_measurements": "None of these values has been checked against measurements.", "density_g_per_cm3": {"mean": 4.69, "standard_error": 0.007, "cells": 4}, "youngs_modulus_gpa": null, "refractive_index": {"mean": 3.631, "standard_error": 0.037, "cells": 4}, "static_dielectric_constant": {"mean": 18.685, "standard_error": 0.007, "cells": 2}, "tauc_gap_ev": {"mean": 0.778, "standard_error": 0.059, "cells": 4}, "mean_coordination": {"mean": 2.425, "standard_error": 0.026, "cells": 4}, "mean_bond_length_angstrom": {"mean": 2.536, "standard_error": 0.002, "cells": 4}, "formation_energy_ev_per_atom": {"mean": -0.077, "standard_error": 0.004, "cells": 4}, "reuss_lower_bound_on_youngs_modulus_gpa": null, "neighbours": {"Ga": {"S": {"number": 3.475, "median_distance_angstrom": 2.278}, "Te": {"number": 0.525, "median_distance_angstrom": 2.667}}, "S": {"Ga": {"number": 0.993, "median_distance_angstrom": 2.278}, "S": {"number": 0.129, "median_distance_angstrom": 2.043}, "Te": {"number": 0.971, "median_distance_angstrom": 2.439}}, "Te": {"Ga": {"number": 0.095, "median_distance_angstrom": 2.667}, "S": {"number": 0.618, "median_distance_angstrom": 2.439}, "Te": {"number": 1.636, "median_distance_angstrom": 2.818}}}, "spectrum": {"note": "Near and below the gap it includes the defect states that so fast a quench leaves. There one cell's transition can dominate, and so coarse a mesh can exaggerate it.", "photon_energy_ev": [0.3, 0.8, 1.3, 1.8, 2.3, 2.8, 3.3, 3.8], "epsilon_2": [0.0, 1.837, 4.828, 8.541, 11.134, 11.913, 11.571, 9.861]}, "each_cells_hse06_gap_between_levels_at_gamma_ev": [null, null, 0.836, 1.053], "hse06_shift_of_the_spectrum_ev": 0.344, "each_cells_refractive_index": [3.621, 3.619, 3.729, 3.552], "notes_on_the_results": {"why_null": "Values of youngs_modulus_gpa and reuss_lower_bound_on_youngs_modulus_gpa that aren't known to be sound are left out.", "remarks": ["Cell 1 gave no response to a field. Its gap in r²SCAN is under 0.25 eV, at Γ or on a 2×2×2 mesh, which is too narrow for a response to a field.", "Cell 2 gave no response to a field. Its gap in r²SCAN is under 0.25 eV, at Γ or on a 2×2×2 mesh, which is too narrow for a response to a field.", "HSE06's highest filled and lowest empty levels at Γ may be a defect's.", "HSE06's shift is how much further apart it puts the six levels on each side of the gap, on average, than r²SCAN does.", "Tauc's line is fitted to the cells' mean r²SCAN spectrum of independent electrons, raised by HSE06's shift, where α is 100,000 to 400,000 cm⁻¹.", "The cells that have a spectrum have a mean density of 4.690 g/cm³.", "These cells' mean spectrum absorbs at the index's wavelength (α is about 20,000 cm⁻¹, before any cap), so that figure is the real part.", "The index depends on the place and the shape of its cut. With a linear ramp from 0.2 eV below the cut to 0.2 eV above it, in place of the cap, it would be 3.683."]}, "run_times": ["melt and quench on a learned NEP in LAMMPS, and an anneal on PET-MAD-S 1.6, of which only 4 hot melts are used here, 6 runs (100 atoms): 698 to 1,174 s each on 4 vCPUs (AMD EPYC, Intel Xeon).", "r²SCAN+rVV10 dynamics in the DFT code, for one of a quench's four stages, 16 runs (100 atoms): 244 to 419 s each on one H100.", "r²SCAN+rVV10 relaxation, 4 runs (100 atoms): 109 to 456 s each on 8 vCPUs (AMD EPYC, Intel Xeon).", "r²SCAN optical spectrum and HSE06 levels in the DFT code, 4 runs (100 atoms): 103 to 309 s each on 16 vCPUs (AMD EPYC, Intel Xeon).", "r²SCAN+rVV10 elastic constants in the DFT code, with the ions' moves proposed by the learned potential PET-MAD-S 1.6, 4 runs (100 atoms): 338 to 370 s each on 16 vCPUs (AMD EPYC, Intel Xeon).", "r²SCAN response to a field in the DFT code, 2 runs (100 atoms): 18 to 21 s each on one H100.", "r²SCAN+rVV10 force constants in the DFT code, along moves proposed by the learned potential PET-MAD-S 1.6, 2 runs (100 atoms): 175 to 246 s each on 16 vCPUs (AMD EPYC, Intel Xeon)."]}